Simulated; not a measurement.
{"formula": "Ba4B11O20F", "space_group": "Cmc2_1", "property": "a calculation that gave no result", "of": "a U for most anions' p and metals' d shells, and the gap", "method": {"name": "ACBN0, starting from the crystal as relaxed in r²SCAN", "program": "Octopus 16.4", "in_general": "ACBN0 gives most anions' p shells and most metals' filled or filling d shells a U, from their Hartree–Fock energy, self-consistently in PBEsol without spin–orbit coupling. Its orbitals aren't orthogonalised, which can change gaps by 1 eV. A magnet starts from its ground state's order, and its orbitals' states aren't searched. On 67 crystals, four magnetic, our tests missed measured gaps by 0.5 eV on average, and by up to 2.4. Our own scripts read the gaps from them."}, "notes": ["Its times may leave out other runs that it had begun."], "structure": {"cell": {"a": 18.841, "b": 10.727, "c": 8.648}, "sites": [["Ba", "4a", 0, 0.0845, 0], ["Ba", "4a", 0, 0.3283, 0.3689], ["Ba", "8b", 0.1728, 0.2519, 0.7037], ["B", "4a", 0, 0.3279, 0.7795], ["B", "8b", 0.0652, 0.4167, 0.0112], ["B", "8b", 0.148, 0.2536, 0.1033], ["B", "8b", 0.1627, 0.0993, 0.3143], ["B", "8b", 0.1798, 0.032, 0.0493], ["B", "8b", 0.19, 0.4671, 0.0295], ["O", "4a", 0, 0.2421, 0.6663], ["O", "4a", 0, 0.4761, 0.0544], ["O", "8b", 0.063, 0.369, 0.8481], ["O", "8b", 0.08, 0.3129, 0.1144], ["O", "8b", 0.1224, 0.4878, 0.5188], ["O", "8b", 0.1425, 0.1435, 0.0029], ["O", "8b", 0.1535, 0.0794, 0.4688], ["O", "8b", 0.1652, 0.0014, 0.214], ["O", "8b", 0.1713, 0.2185, 0.262], ["O", "8b", 0.203, 0.3409, 0.0395], ["O", "8b", 0.2434, 0.4471, 0.5291], ["F", "4a", 0, 0.0888, 0.2957]], "relaxed_in": "r²SCAN", "starting_structure": "a measured one from the Crystallography Open Database"}, "notes_on_the_results": {"notes": ["The calculation was stopped at our limit on time or memory, which doesn't show that ACBN0 fails here."]}, "run_times": {"this_calculation": ["Octopus, PBEsol ACBN0 self-consistent DFT+U ground state, unfinished (72 atoms, 2×2×2 k-mesh, 52×64×64 real-space grid): 32 min on 32 vCPUs (Intel Xeon)."]}}